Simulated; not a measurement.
{"formula": "C26H30Cu2N4O10", "space_group": "P-1", "property": "refractive index and optical absorption", "method": {"name": "r²SCAN+rVV10 by independent particles, moved to HSE06's gap, without excitons, local fields, phonons or spin–orbit coupling", "program": "dft", "known_error": "We have no test on magnets, and in our tests on 54 other crystals with direct gaps over 1.2 eV, it missed the refractive index measured below the gap by 3% on average."}, "notes": ["The onsets share the error of HSE06's gap. In our tests on nine magnetic oxides of copper, HSE06's gap was always wider than the measured one, by 1.4 eV on average.", "Coordinates of k are in the reciprocal axes of the conventional cell.", "The remaining notes are on the crystal's structure and ground state.", "r²SCAN binds monovalent Cu in oxides too weakly against divalent Cu and the metal, by about 0.1 eV for each Cu atom in our test against measurement. So it makes Cu₂O unstable against CuO and Cu, though the real one is stable.", "Without a U, the gap in r²SCAN+rVV10 of a compound with moments on an open d shell can be several times too narrow.", "r²SCAN+rVV10 can choose the wrong magnetic order, or give one to a crystal that really has none."], "caution": "Some of these results are doubtful; see the notes after them.", "values": {"refractive_index_at_long_wavelengths": 1.64, "electronic_permittivity": 2.68, "refractive_index_at_589_nm": 1.66, "refractive_index_at_589_nm_by_polarisation": {"at 26° from b": 1.54, "at 27° from a": 1.71, "at 40° from c": 1.72}, "birefringence_at_long_wavelengths": 0.176, "birefringence_at_589_nm": 0.184, "abbe_number": 43, "onset_of_direct_absorption_at_1_per_μm_eV": 4.38, "onset_above_band_gap_eV": 0.38, "onset_of_direct_absorption_at_10_per_μm_eV": 5.06, "direct_absorption_at_589_nm_per_μm": 0, "efficiency_of_an_ideal_solar_cell_0.5_μm_thick_by_direct_absorption_percent": 0.0}, "structure": {"cell": {"a": 8.358, "b": 8.44, "c": 10.898, "alpha": 69.17, "beta": 67.89, "gamma": 75.51}, "sites": [["N", "2i", 0.183, 0.3296, 0.0326], ["N", "2i", 0.2343, 0.9023, 0.1905], ["H", "2i", 0.0232, 0.6484, 0.0375], ["H", "2i", 0.0407, 0.9626, 0.1019], ["H", "2i", 0.0813, 0.6351, 0.8663], ["H", "2i", 0.1133, 0.5483, 0.3384], ["H", "2i", 0.1912, 0.4617, 0.5473], ["H", "2i", 0.2014, 0.2813, 0.1268], ["H", "2i", 0.2319, 0.8691, 0.8924], ["H", "2i", 0.3115, 0.4457, 0.2486], ["H", "2i", 0.358, 0.5631, 0.4079], ["H", "2i", 0.361, 0.1777, 0.5476], ["H", "2i", 0.3686, 0.615, 0.696], ["H", "2i", 0.4419, 0.7962, 0.691], ["H", "2i", 0.4434, 0.8319, 0.264], ["H", "2i", 0.4677, 0.3141, 0.5685], ["H", "2i", 0.4607, 0.2568, 0.1229], ["Cu", "2i", 0.0727, 0.973, 0.3814], ["C", "2i", 0.0082, 0.4026, 0.0287], ["C", "2i", 0.1318, 0.2783, 0.4025], ["C", "2i", 0.1767, 0.9108, 0.0888], ["C", "2i", 0.2152, 0.4388, 0.3508], ["C", "2i", 0.2586, 0.8461, 0.5856], ["C", "2i", 0.2827, 0.857, 0.9738], ["C", "2i", 0.2953, 0.4472, 0.453], ["C", "2i", 0.3083, 0.3053, 0.917], ["C", "2i", 0.3995, 0.8362, 0.1812], ["C", "2i", 0.4143, 0.7377, 0.6275], ["C", "2i", 0.4259, 0.2928, 0.4931], ["C", "2i", 0.4543, 0.7866, 0.9657], ["C", "2i", 0.4857, 0.2263, 0.9275], ["O", "2i", 0.0382, 0.2365, 0.5272], ["O", "2i", 0.1346, 0.9052, 0.6756], ["O", "2i", 0.1629, 0.1943, 0.3176], ["O", "2i", 0.2598, 0.8662, 0.4649], ["O", "2i", 0.2814, 0.3466, 0.8052]], "relaxed_in": "r²SCAN+rVV10", "starting_structure": "a measured one from the Crystallography Open Database"}, "ground_state": {"method": "r²SCAN+rVV10", "program": "dft", "energy_above_hull_meV_per_atom": 170, "magnetic_order": "antiferromagnetic"}, "notes_on_the_results": {"notes": ["Every transition is moved up by 2.50 eV, which makes the least direct gap 4.00 eV, as in HSE06. That is also its band gap.", "The transition across r²SCAN+rVV10's least direct gap, at the zone-boundary point k = (0.5, 0, 0.5), is forbidden or nearly so: its Kane energy 2|p|²/m is under 0.01 eV. No transition at that point up to 3.0 eV higher has a mean Kane energy of 1 eV.", "Direct absorption that is under 1 per μm, but can still matter in a thick piece, begins at the least direct gap of 4.00 eV.", "Some polarisation reaches 1 per μm at 4.37 eV, and each has done so by 5.01 eV. But they don't all reach it at once until 5.55 eV.", "Up to 11 eV, the mean ε₂, smoothed by 0.1 eV, has 8 peaks, of which the lowest in energy and the most prominent are 0.17 at 4.4 eV, 2.2 at 7.0 eV, 1.8 at 7.7 eV and 2.4 at 9.5 eV.", "The shift exceeds the gap that it corrects, so the strength of the absorption near the edge is uncertain. Where that absorption is strong, the index is uncertain too, even at long wavelengths. In a magnet one shift for all transitions is crude, and those within an ion's own shell, which colour many such crystals, are missing. Local fields would lower the index and the absorption most for light polarised perpendicular to its layers. In our tests on four layered semiconductors, that index less the one within the layers was 0.2 to 0.6 too high, so a large birefringence may be half the real one, and a small one many times too small or of the wrong sign."]}, "run_times": {"this_property": ["HSE06 single point with band energies (72 atoms, 12 k-points, bands at 6 k-points, spin-polarised): 2.2 min on 32 vCPUs (AMD EPYC).", "r²SCAN+rVV10 single point with independent-particle optics (72 atoms, 72 k-points, 36-point k-mesh for the optics, 292 bands, k·p interpolation between the k-points, spin-polarised): 5.2 min on 16 vCPUs (AMD EPYC).", "r²SCAN+rVV10 single point with independent-particle optics (72 atoms, 72 k-points, 1 k-point for the optics, 92 empty bands, spin-polarised): 4.9 min on 16 vCPUs (AMD EPYC).", "Together these used 3.9 vCPU-hours."]}}